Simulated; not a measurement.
{"formula": "Hf3NiAl3Ge2", "space_group": "P-62m", "property": "optical response and colour of a metal", "method": {"name": "r²SCAN", "program": "dft", "known_error": "In our tests on 21 metals, its reflectance near 633 nm missed the measured one by 4 percentage points in the median, but by 19 to 28 in copper, TiN and AuAl₂, and in an earlier test by 38 in VN."}, "notes": ["The spectrum is that of independent particles, without local fields or spin–orbit coupling. The free electrons' damping isn't calculated, but taken as 0.1 eV. The transitions between bands are smeared by 0.1 eV, and their lifetimes, which would smooth peaks and dips, are left out.", "A reflectance is a flat surface's at normal incidence, and the colour is that of its mirror reflection in daylight. They and ε are means over polarisations. The film is free-standing and has that mean ε, and the sunlight is AM1.5G. The sphere is far smaller than the wavelength, and a value for a range is a mean over photon energy. The dip is the lowest clear local minimum from 390 to 750 nm, and its place is only rough.", "The lowest plasmon is taken as the first energy at which ε₁ rises through zero with an ε₂ under 2, or under 5 if that zero is sharp. The strongest peak of energy loss can lie far higher. Over 8 eV ε₁ often grazes zero, so the plasmon can be many eV wide, and another zero could have counted. Its energy hasn't been tested against measurement."], "values": {"unscreened_plasma_energy_of_free_electrons_eV": 2.87, "least_unscreened_plasma_energy_over_polarisations_eV": 1.91, "polarisation_of_plasmon_and_onset": "across c", "lowest_plasmon_eV": 18.2, "interband_onset_eV": null, "reflectance_percent": {"450 nm": 48, "550 nm": 51, "633 nm": 54, "650 nm": 54}, "permittivity_at_633_nm": {"ε1": 5.7, "ε2": 24}, "dip_in_reflectance": {"wavelength_nm": 440, "reflectance_percent": 47}, "interband_ε2": {"0.5 eV": 46, "0.75 eV": 36, "1 eV": 31, "1.25 eV": 28, "1.5 eV": 25, "2 eV": 24, "3 eV": 18, "5 eV": 12}, "colour_CIELAB": {"L*": 77, "a*": 1, "b*": 4, "C*": 4}, "sunlight_absorbed_by_an_opaque_piece_percent": 46, "daylight_through_a_10_nm_film_percent": 21, "width_of_hyperbolic_range_eV": 0.0, "absorption_of_a_small_sphere_in_water_um2_per_um3": {"400 to 700 nm": 11, "700 to 1350 nm": 4.3}, "mean_interband_ε2_from_800_to_2500_nm": 31}, "structure": {"cell": {"a": 6.706, "c": 3.8}, "sites": [["Hf", "3f", 0.3915, 0, 0], ["Ni", "1a", 0, 0, 0], ["Al", "3g", 0.765, 0, 0.5], ["Ge", "2d", "1/3", "2/3", 0.5]], "relaxed_in": "r²SCAN", "starting_structure": "a calculated one from the Alexandria database"}, "ground_state": {"method": "r²SCAN", "program": "dft", "energy_above_hull_meV_per_atom": 38, "magnetic_order": "none"}, "notes_on_the_results": {"notes": ["The free electrons' plasma energy is 2.87 eV (3.2 across c and 1.9 along c). The plasmon is given for light polarised across c, where the crystal conducts best. That polarisation's ε₁ first rises through zero at 0.63 eV, but with an ε₂ of 37 that is too damped to count as a plasmon. The lowest zero that is sharp, or has little loss, is the plasmon at 18.20 eV.", "For light polarised across c, the ε₂ of the transitions between bands is already over 1 at 0.3 eV, the lowest energy that is looked at, so no onset is given. A clear window, in which it stays under 1 just above the plasmon, is looked for only where the plasmon lies under 5 eV.", "At 633 nm, depending on the polarisation, it reflects 55% across c and 51% along c, a contrast of 4 points.", "The absorption of a small sphere of it in water has no strong, clear peak between 0.5 and 5 eV, but rises to 46 μm² per μm³ by 5 eV. The sphere's plasmon needs ε₁ near −3.5 and a small ε₂.", "From 3.83 eV to 4.38 eV, ε₁ is negative for one polarisation and positive for another, and that is the widest of several such stretches. But to count as hyperbolic it has to be larger in size than ε₂ in both, and no such range is 0.05 eV wide. Within that stretch it comes nearest at 4.24 eV, where ε is 1.4 + 16i across c and −1.8 + 16i along c."]}, "run_times": {"this_property": ["r²SCAN single point with independent-particle optics (9 atoms, 588 k-points, 132 bands, k·p interpolation between the k-points): 2.1 min on 4 vCPUs (AMD EPYC)."]}}